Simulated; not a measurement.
{"formula": "Ca3Ta3VN8", "space_group": "R-3m", "property": "magnetic moments under pressure", "method": {"name": "r²SCAN, from cells of slightly less and more volume with the shape and atoms relaxed, at 0 K", "program": "dft", "known_error": "In our tests of r²SCAN on three strongly magnetic metals, the net moment's fall with pressure was within 12% of the measured one in two of them, but three times too small in YFe₂, and in 29 crystals whose d ln m/d ln V was 1 or more, another meta-GGA found no magnetic order in half, and typically differed by a factor of two in the rest."}, "notes": ["The values leave out spin–orbit coupling.", "The remaining notes are on the crystal's structure and ground state.", "r²SCAN can give a metal moments that are too large, or that the real one lacks, and can choose the wrong order."], "caution": "Some of these results are doubtful; see the notes after them.", "structure": {"cell": {"a": 6.206, "c": 16.7}, "sites": [["Ca", "9d", 0.5, 0, 0.5], ["Ta", "9e", 0.5, 0, 0], ["V", "3a", 0, 0, 0], ["N", "6c", 0, 0, 0.2622], ["N", "18h", 0.166, 0.834, 0.0656]], "relaxed_in": "r²SCAN", "starting_structure": "a calculated one from the Alexandria database"}, "values": {"log_moment_slope_with_log_volume": null, "hydrostatic_bulk_modulus_GPa": null}, "ground_state": {"method": "r²SCAN", "program": "dft", "energy_above_hull_meV_per_atom": 81, "magnetic_order": "ferromagnetic", "kind_of_order_is_decided_in_this_method": false}, "notes_on_the_results": {"notes": ["Under pressure the cell's shape doesn't follow smoothly, so the numbers that follow may be far off, and don't count as results. With 2% less and more volume (steps of 0.02 in ln V), and the shape and atoms relaxed, in the same magnetic order, the pressure changes by +3.81 and −3.49 GPa, which is a bulk modulus of 182 GPa. Each 1% of volume changes a by 0.31% and c by 0.38%. The integral of the spin density's size, which is 0.11 μB per atom, changes by −6.58% when squeezed and by +6.09% when stretched, so d ln m/d ln V is 3.17. The net moment changes by −0.098 and +0.095 μB per formula unit.", "Its elastic constants didn't settle whether the structure is mechanically stable, and these results are for it with its symmetry kept.", "The remaining notes are on the crystal's structure and ground state.", "The magnetic order is undecided, since the lowest states are too close to rank with confidence.", "A distortion to a lower symmetry shifts atoms by up to 0.02 Å, which is averaged out in the structure that is given.", "Without a U, r²SCAN may turn an insulating nitride with moments into a metal: in our tests HSE06 opened a gap of over 0.3 eV in 12 of 40 such metals."]}, "run_times": {"this_property": ["r²SCAN relaxation in a fixed cell, 9 runs (15 atoms, 8×8×8 k-mesh, spin-polarised): from 42 s (4 steps) to 3.4 min (5 steps) on 16 vCPUs, summing to 15 min."]}}